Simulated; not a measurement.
{"formula": "Li2CrVO4", "space_group": "C2/m", "property": "phonon spectrum", "method": {"name": "harmonic phonons by finite displacements in r²SCAN+U", "program": "The DFT code for the forces and phonopy 4.13 for the interpolation, with our own scripts for the force constants and sums", "known_error": "In our tests of r²SCAN on magnetic insulators, mostly with a U, the highest optical frequency at Γ, without any longitudinal shift, was typically 1% from the measured one and at worst 35% (17 crystals), and the entropy, which lacks the spins' part, up to 22% too low (4)."}, "notes": ["The force constants are from frozen waves at 14 distinct wavevectors, on a superlattice that is at least 10 Å across.", "The LO–TO splitting is from Born charges and ε∞ found by perturbation theory with PBEsol+U, on the crystal as relaxed in PBEsol+U, with a U of 2.8 eV on Cr and 2.4 eV on V, so the longitudinal modes and the highest frequency are less sure than the rest.", "The optical frequencies at Γ are without the shift of the longitudinal modes.", "The sums over the modes are given whether or not the crystal survives to each temperature, and leave out anharmonicity, thermal expansion and the spins' part.", "The forces are those of its calculated ferrimagnetic order at 0 K.", "An instability between the calculated wavevectors could be missed, as could a weak one to a uniform strain.", "The Debye temperature is that of a Debye spectrum with the same mean frequency, and can lie far from the usual one, which rests on the sound waves.", "The dispersion's lines are in the reciprocal axes of the conventional cell, and run from Γ up to the wave that doubles the primitive cell. A point with * is interpolated, which is least sure for the lowest branches, and can make a real mode imaginary. At ζ = 0 the longitudinal modes have their shift for that direction.", "Wavevectors q are in the reciprocal axes of the conventional cell.", "The remaining notes are on the crystal's structure and ground state.", "In our tests on oxides, the gap in r²SCAN with a U missed measured ones by 0.5 eV on average, and was about as often too wide as too narrow.", "r²SCAN+U can choose the wrong magnetic order, or give one to a crystal that really has none."], "caution": "The crystal's structure or ground state is in some doubt; see the notes after the results.", "values": {"has_imaginary_modes": false, "highest_frequency_cm-1": 687, "optical_frequencies_at_gamma_cm-1": [222, 225, 236, 252, 258, 317, 365, 368, 383, 404, 427, 429, 451, 454, 464, 482, 500, 538, 577, 584, 596], "highest_longitudinal_frequency_at_gamma_cm-1": 679, "frequencies_at_zone_boundary_cm-1": {"q = (1, 0, 0)": [87, 87, 176, 211, 216, 219, 223, 266, 295, 369, 392, 397, 403, 428, 435, 441, 461, 470, 472, 495, 580, 596, 662, 671], "q = (0, 0, 1/2)": [142, 153, 154, 159, 229, 237, 245, 254, 314, 344, 374, 387, 414, 417, 442, 443, 462, 463, 500, 525, 559, 570, 653, 656], "q = (1/2, 1/2, 0)": [150, 200, 217, 260, 264, 293, 305, 328, 336, 356, 367, 382, 402, 412, 437, 456, 456, 492, 493, 503, 532, 533, 584, 599], "q = (1, 0, 1/2)": [161, 162, 162, 180, 228, 238, 242, 246, 304, 328, 377, 398, 407, 422, 430, 440, 450, 453, 499, 510, 572, 590, 649, 651], "q = (1/2, 1/2, 1/2)": [178, 206, 226, 238, 258, 267, 271, 313, 357, 358, 370, 379, 400, 417, 436, 455, 467, 489, 494, 501, 543, 576, 588, 589]}, "dispersion_cm-1": {"(ζ, 0, 0)": {"ζ = 0": [0, 0, 0, 222, 225, 236, 253, 258, 319, 365, 368, 404, 427, 429, 451, 454, 464, 479, 500, 538, 560, 577, 596, 677], "ζ = 1/4*": [31, 31, 63, 220, 223, 234, 248, 259, 315, 367, 371, 403, 425, 430, 448, 456, 459, 470, 507, 537, 542, 585, 611, 681], "ζ = 1/2": [59, 59, 118, 217, 220, 230, 235, 262, 305, 368, 380, 400, 419, 432, 443, 445, 459, 468, 503, 509, 556, 593, 631, 687], "ζ = 3/4*": [79, 79, 160, 213, 217, 223, 225, 265, 298, 369, 388, 398, 409, 432, 434, 442, 461, 469, 483, 498, 572, 596, 648, 682], "ζ = 1": [87, 87, 176, 211, 216, 219, 223, 266, 295, 369, 392, 397, 403, 428, 435, 441, 461, 470, 472, 495, 580, 596, 662, 671]}, "(0, ζ, 0)": {"ζ = 0": [0, 0, 0, 222, 236, 250, 252, 258, 317, 365, 368, 383, 404, 427, 437, 451, 464, 482, 500, 538, 577, 584, 596, 658], "ζ = 1/4*": [114, 144, 235, 238, 253, 279, 303, 307, 324, 349, 372, 383, 414, 428, 438, 451, 463, 498, 501, 511, 530, 559, 564, 666], "ζ = 1/2": [154, 198, 215, 256, 274, 289, 311, 321, 346, 346, 371, 378, 400, 412, 435, 456, 464, 490, 494, 504, 521, 545, 573, 604], "ζ = 3/4*": [153, 177, 222, 223, 257, 278, 290, 295, 308, 362, 377, 386, 414, 426, 441, 452, 452, 482, 497, 505, 525, 570, 617, 622], "ζ = 1": [87, 87, 176, 211, 216, 219, 223, 266, 295, 369, 392, 397, 403, 428, 435, 441, 461, 470, 472, 495, 580, 596, 662, 671]}, "(0, 0, ζ)": {"ζ = 0": [0, 0, 0, 222, 225, 252, 258, 266, 317, 365, 368, 383, 404, 427, 429, 451, 454, 480, 500, 535, 577, 583, 596, 676], "ζ = 1/8*": [30, 43, 68, 218, 225, 244, 257, 271, 314, 364, 371, 383, 405, 428, 430, 449, 456, 479, 490, 539, 575, 585, 599, 675], "ζ = 1/4*": [65, 85, 133, 205, 222, 229, 253, 284, 303, 359, 376, 383, 407, 425, 436, 446, 459, 472, 483, 545, 559, 585, 616, 672], "ζ = 3/8*": [105, 123, 182, 185, 197, 234, 248, 279, 304, 351, 375, 386, 410, 421, 440, 444, 461, 465, 490, 539, 553, 577, 637, 666], "ζ = 1/2": [142, 153, 154, 159, 229, 237, 245, 254, 314, 344, 374, 387, 414, 417, 442, 443, 462, 463, 500, 525, 559, 570, 653, 656]}}, "density_of_states": {"bin_width_cm-1": 40, "percent_of_modes": [0, 0, 1, 3, 5, 8, 10, 8, 6, 10, 9, 13, 9, 6, 5, 4, 2, 0]}, "mean_frequency_cm-1": 386, "mean_frequency_by_element_cm-1": {"Li": 335, "Cr": 316, "V": 300, "O": 451}, "debye_temperature_of_the_mean_frequency_K": 741, "widest_gap_cm-1": 0, "zero_point_energy_meV_per_atom": 71.9, "vibrational_free_energy_meV_per_atom": {"50 K": 72, "100 K": 71, "200 K": 66, "298 K": 54, "600 K": -18, "1000 K": -168}, "vibrational_entropy_J_per_K_mol_atoms": {"50 K": 0.3, "100 K": 2.0, "200 K": 8.4, "298 K": 14.9, "600 K": 29.7, "1000 K": 41.9}, "isochoric_heat_capacity_J_per_K_mol_atoms": {"50 K": 0.9, "100 K": 5.0, "200 K": 13.8, "298 K": 18.6, "600 K": 23.1, "1000 K": 24.2}, "isochoric_specific_heat_at_298_K_J_per_g_K": 0.822, "mean_on_site_force_constant_N_per_m": {"Li": 49, "Cr": 368, "V": 329, "O": 206}, "rms_displacement_along_one_axis_at_298_K_Å": {"Li": 0.117, "Cr": 0.057, "V": 0.059, "O": 0.069}, "rms_displacement_along_one_axis_at_0_K_Å": {"Li": 0.088, "Cr": 0.036, "V": 0.037, "O": 0.052}, "rms_displacement_by_axis_at_298_K_Å": {"Li": {"a": 0.103, "b": 0.125, "c": 0.121}, "Cr": {"a": 0.061, "b": 0.052, "c": 0.056}, "V": {"a": 0.065, "b": 0.055, "c": 0.056}, "O": {"a": 0.07, "b": 0.067, "c": 0.07}}}, "structure": {"cell": {"a": 9.76, "b": 2.914, "c": 5.042, "beta": 99.41}, "sites": [["Li", "4i", 0.2511, 0, 0.7587], ["Cr", "2a", 0, 0, 0], ["V", "2d", 0, 0.5, 0.5], ["O", "4i", 0.1142, 0, 0.3703], ["O", "4i", 0.3852, 0, 0.1223]], "relaxed_in": "r²SCAN+U (U = 1 eV on Cr and 1 eV on V)", "starting_structure": "a calculated one from the Materials Project"}, "ground_state": {"method": "r²SCAN+U", "program": "dft", "energy_above_hull_meV_per_atom": 2, "magnetic_order": "ferrimagnetic", "kind_of_order_is_decided_in_this_method": false}, "notes_on_the_results": {"notes": ["The zone's boundary is listed only where a wave doubles the cell. The softest mode there has 35% of its kinetic energy on O, 33% on V and 32% on Cr, and moves the atoms mostly along b.", "The spectrum has no gap wider than 6 cm⁻¹.", "The remaining notes are on the crystal's structure and ground state.", "The magnetic order is undecided, since the lowest states are too close to rank with confidence."]}, "run_times": {"this_property": ["r²SCAN+U single point (8 atoms, 384 k-points, spin-polarised): 27 s on 4 vCPUs (Intel Xeon).", "r²SCAN+U single point, 153 runs (spin-polarised): from 8 s (8 atoms, 384 k-points) to 4.1 min (32 atoms, 96 k-points) on 16 vCPUs, summing to 3.0 h.", "PBEsol+U single point, 5 runs (8 atoms, spin-polarised): from 5 s (80 k-points, light settings) to 19 s (600 k-points) on 4 vCPUs (Intel Xeon), summing to 48 s.", "PBEsol+U search for the lowest filling of the orbitals, 2 runs (8 atoms, 36 k-points, spin-polarised, light settings): 4 to 14 s each on 4 vCPUs (Intel Xeon).", "PBEsol+U relaxation (8 atoms, 128 k-points, spin-polarised, 6 steps): 13 s on 4 vCPUs (Intel Xeon).", "PBEsol+U single point with band energies (8 atoms, 600 k-points, bands at 217 k-points, spin-polarised): 10 s on 16 vCPUs (Intel Xeon).", "PBEsol+U single point with band energies (8 atoms, 600 k-points, bands at 41 k-points, spin-polarised): 18 s on 4 vCPUs (Intel Xeon).", "PBEsol+U DFPT permittivity and Born charges with their ground state (8 atoms, 324 k-points, further k-points of its own for the field's response, spin-polarised): 28 s on 16 vCPUs (Intel Xeon).", "phonopy, phonon spectrum and thermal properties from given force constants (8 atoms): 4 s on 4 vCPUs (AMD EPYC).", "phonopy, phonon density of states from given force constants (8 atoms): 3 s on 4 vCPUs (AMD EPYC).", "phonopy, phonon dispersion from given force constants (8 atoms): 1 s on 4 vCPUs (AMD EPYC).", "Together these used 48 vCPU-hours."]}}